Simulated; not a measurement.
{"property": "binding of a point defect to a dislocation", "host": "GaSb", "host_structure": "zinc-blende", "dislocation": "30° Shockley partial", "burgers_vector": "1/6⟨112⟩, 2.50 Å long", "line": "⟨110⟩", "glide_plane": "{111}", "core": "Ga core", "form": "glide set, with its core atoms paired along the line", "defect": "interstitial F", "series": ["Interstitials at the 30° Shockley partial (Ga core) in GaSb, by defect", "Interstitial F at the dislocations of GaSb, by dislocation"], "definition": "The defect's energy in the perfect crystal less that at its best place found at the core, each over the same cell without it, so that a positive value means attraction. The defect is defined by the atoms added and removed, and may take any shape. The main value has the Fermi level at the middle of each method's own gap, and on each side the charge that HSE06 makes stable there, among those found. The cores' own bands keep their filling.", "cell": "A periodic cell of 576 atoms, 17.3 Å long along the line, has two straight dislocations of opposite sign, joined by a ribbon of intrinsic stacking fault. Each lies 21 Å from the nearest other, and the cell was strained to cancel its mean stress, except along the line. The two cores are chemically unlike, and can carry opposite charges, which shifts each one's electrostatic potential. One dislocation takes the defect.", "method": "Plane-wave PAW DFT in our DFT code, at 0 K, with no vibrations or spin–orbit coupling. Every run has a cutoff of 330 eV (the middle of its fade, and below the program's default for many elements), with our DFT code's larger frozen core for Sb, and Gaussian smearing of 0.01 eV. r²SCAN relaxed the structures, at its own lattice. The values in HSE06 and a dielectric-dependent r²SCAN hybrid (6.4% exact exchange, which is 1/ε∞ in r²SCAN) are single points on those. Each supercell's energy follows our DFT code's search for lower electronic states, magnetic ones included. The reference is a perfect supercell of 576 atoms with the same length along the line. Forces are under 0.02 eV/Å, at the k-point (¼, ¼, ¼). Charged cells have Kumagai and Oba's correction, with r²SCAN's static permittivity (a mean of 16.8), and the two cells are aligned by the potential at the atoms farthest from the cores. A charge counts only where our own test finds its carriers bound to the defect, and not spread through the cell or along a core. A carrier that only a hybrid's own relaxation would trap is missed.", "search": "At the core the learned potential PET-MAD made 96 relaxations, from unlike hollows and other places and from random leaps. At each charge of the main search another learned potential relaxed 76 starts. DFT relaxed 11 structures: the lowest of those, and at other charges its own lowest, and some for their likeness to the crystal's best. The perfect crystal was searched likewise, with 15 in DFT.", "known_errors": "This kind of calculation missed its small check against measurements. In Si, r²SCAN binds neutral O 44% and neutral B 90% more strongly than measured, and neutral Au 53% more weakly, though measurements average over sites. A weaker check of sites, mostly against images of nitride alloys, passed with 9 of 10: in eight cases in GaN, AlN and diamond (four from one experiment) r²SCAN puts the solute on the observed side of the core, as its size alone would, and in GaN it picks the dislocation that gathers more Al, but not the one that gathers more Mg. Binding energies in other hosts, and the charge levels, are unchecked. In 15 repeats, a cell with 1.8 times the atoms changed r²SCAN's binding by 0.025 eV (3%) on average, and by up to 0.08 eV (20%) for a charged dopant in GaAs. In 5, a longer line changed it by 0.016 eV (1%) on average. In 29 random cases, two searches from different seeds, one twice as wide and neither with exchanges of atoms, gave main values within 0.05 eV in 25. For a vacancy and an interstitial in SiC they differed by 0.6 and 0.7 eV (19 and 66%). In 6 cases the energy at some charge differed by over 0.1 eV, so the other charges and the levels are less sure. On 67 bindings in 14 semiconductors, r²SCAN in VASP differed by 0.024 eV (2%) on average, and at most by 0.18 eV (43%), for Cu in InP. That leaves out five in which VASP ended in another spin state, and those in which it gave no value. In 58 tests of r²SCAN, PBEsol and RPBE on small cells, these settings gave forces within 0.5% of those at 600 eV with the default cores.", "doubts": ["A charged defect's binding here includes the electrostatic potential of a charged line, which depends on the distance to the other core, and in a real crystal on its screening.", "Some of these results are doubtful; see the notes after them."], "charge": {"at_the_core": 1, "in_the_perfect_crystal": -1}, "binding_energy_eV": {"r²SCAN": 1.28, "HSE06": 1.38, "dielectric-dependent r²SCAN hybrid": 1.34}, "agreement": "All find attraction. They span 0.10 eV, or 7% of their mean size.", "by_charge": {"+3": {"r²SCAN at the core": "not calculated", "r²SCAN in the perfect crystal": "leaves holes in a band"}, "+1": {"r²SCAN at the core": "2 Ga at 1.95–1.96 Å, 0.0 μB", "r²SCAN in the perfect crystal": "1 Ga + 1 Sb at 1.94–2.06 Å, 0.0 μB, and metastable, as freeing carriers to a band gains 0.16 eV"}, "0": {"r²SCAN at the core": "leaves electrons in a band", "r²SCAN in the perfect crystal": "1 Ga at 1.85 Å, 1.0 μB, and metastable, as freeing carriers to a band gains 0.60 eV"}, "−1": {"r²SCAN at the core": "1 Ga at 1.91 Å, 0.0 μB, and metastable, as freeing carriers to a band gains 0.64 eV", "r²SCAN in the perfect crystal": "1 Ga at 2.02 Å, 0.0 μB"}, "−3": {"r²SCAN at the core": "not calculated", "r²SCAN in the perfect crystal": "leaves electrons in a band"}}, "charge_levels": {"about": "Transitions between the charges that count, in eV above the perfect crystal's valence edge, so with no shallow, hydrogen-like ones. HSE06 has only the charges that r²SCAN makes stable in or near its gap, at the core or in the crystal. The core's are given only within the window in which the clean core stays neutral, as judged by the clean array's bands and by opening a bond to trap two carriers.", "r²SCAN": {"crystal's_gap": 0.42, "in_the_perfect_crystal": "none found", "window": [0.09, 0.36], "at_the_core": "none found", "binding_eV_with_the_Fermi_level_at_the_window's_ends": [1.52, 0.98]}, "HSE06": {"crystal's_gap": 0.78, "in_the_perfect_crystal": {"+1/−1": 0.14}, "window": [0.1, 0.69], "at_the_core": "none found", "binding_eV_with_the_Fermi_level_at_the_window's_ends": [1.88, 0.78]}}, "by_place": {"about": "r²SCAN's binding at each unlike place that it relaxed, with the charge −1 there and in the perfect crystal. It leaves out 2 where the defect didn't hold that charge or the other dislocation changed, which may be lower.", "columns": ["x from the core's middle (Å)", "y", "the clean site's volume (% over the crystal's)", "nearest atoms", "binding (eV)"], "rows": [[0.8, -1.8, 4.8, "1 Ga at 1.91 Å", 0.22], [-3.0, -2.3, 1.8, "1 Ga at 1.95 Å", 0.11], [-4.9, 1.2, -0.6, "1 Ga at 1.98 Å", -0.08], [-1.6, -3.0, 3.5, "1 Ga at 1.81 Å", -0.65]]}, "structures_in_r²SCAN": {"about": "Of the main states. Atoms are given in Å from the guest, with z along the line, and at the core y normal to {111}. The crystal's nearest neighbours are 2.66 Å apart. An interstitial's clean site is the six nearest atoms of the clean cell. A Löwdin charge depends on its basis, and suits only a comparison of the two places.", "clean_core": {"period_ang": 8.67, "in_8.67_ang_of_line": {"rings_of_3_4_5_or_7_atoms": {"5": 3}, "atoms_without_their_four_usual_neighbours": {"Ga bonded to 1 Ga and 3 Sb": 2}}, "shortest_and_longest_bonds_ang": {"Ga–Sb": [2.61, 2.76], "Ga–Ga": [2.51, 2.51]}, "least_and_greatest_bond_angle_deg": [87, 130]}, "at_the_core": {"ang_from_the_core's_middle": 0.6, "side": "the extra half-plane's (compressed)", "clean_site's_Voronoi_volume_percent_over_the_crystal's": -1.3, "electron's_potential_energy_at_the_clean_site_over_the_far_atoms'_eV": 0.35, "nearest_atoms": "2 Ga at 1.95–1.96 Å", "host_atoms_that_moved_over_0.3_bonds": 0, "Lowdin_charge_e": -0.47, "moment_added_to_the_cell_muB": 0.0, "charge_correction_eV": 0.04, "atoms": ["F 0.00 0.00 0.00", "Ga 0.07 -0.01 1.95", "Ga -0.06 0.00 -1.95", "Sb 2.38 -1.21 1.81", "Sb -2.37 -1.20 -1.84", "Sb 0.00 2.60 -2.16", "Sb 0.03 2.59 2.24", "Ga -3.52 -0.27 0.38", "Ga 3.52 -0.26 -0.40", "Sb -2.22 -1.15 2.58", "Sb 2.21 -1.16 -2.60", "Ga -1.23 3.39 0.06", "Sb -3.65 2.39 0.24", "Sb 3.68 2.41 -0.19", "Ga 1.96 -3.83 1.34", "Ga -1.98 -3.81 -1.39", "Ga 2.53 3.37 2.03", "Sb -0.61 -4.60 0.86"]}, "in_the_perfect_crystal": {"nearest_atoms": "1 Ga at 2.02 Å", "host_atoms_that_moved_over_0.3_bonds": 0, "Lowdin_charge_e": -0.56, "moment_added_to_the_cell_muB": 0.0, "charge_correction_eV": 0.04, "atoms": ["F 0.00 0.00 0.00", "Ga 0.95 -0.67 -1.64", "Ga -2.55 -0.82 0.13", "Ga -0.07 2.68 0.13", "Ga 1.17 -0.83 2.28", "Sb -1.41 -1.77 -2.07", "Sb 1.20 1.92 -2.07", "Sb 2.50 -1.77 0.20", "Sb -2.60 1.84 0.14", "Sb 1.18 1.83 2.32", "Sb -1.34 -1.72 2.32"]}}, "notes_on_the_results": {"doubts": ["Our DFT code warned of gap_may_close in HSE06 and the dielectric-dependent r²SCAN hybrid."]}, "run_times": ["r²SCAN relaxation of the host alone in the dipole's cell, with a search for lower electronic states, in our DFT code (576 atoms): 65 s on one H100.", "a search of a defect's sites and shapes, with the learned potential PET-MAD, 2 runs (576 atoms): 209 to 498 s each on 16 vCPUs (AMD EPYC, Intel Xeon).", "r²SCAN relaxation of the defect in the dipole's cell, with a search for lower electronic states, in our DFT code, 11 runs (577 atoms): 66 to 153 s each on one H100.", "relaxations with a learned potential, and not DFT, 10 runs (577 atoms): 4 to 21 s each on one shared H100.", "HSE06 single point of the defect in the dipole's cell, with a search for lower electronic states, in our DFT code, 3 runs (577 atoms): 155 to 157 s each on one H100.", "HSE06 single point of the host alone in the dipole's cell, with a search for lower electronic states, in our DFT code (576 atoms): 136 s on one H100.", "r²SCAN relaxation of carriers that the clean core traps, in the dipole's cell, with a search for lower electronic states, in our DFT code, 2 runs (576 atoms): 66 to 72 s each on one H100.", "HSE06 single point of carriers that the clean core traps, in the dipole's cell, with a search for lower electronic states, in our DFT code (576 atoms): 133 s on one H100.", "dielectric-dependent r²SCAN hybrid single point of the defect in the dipole's cell, with a search for lower electronic states, in our DFT code (577 atoms): 179 s on one H100.", "dielectric-dependent r²SCAN hybrid single point of the host alone in the dipole's cell, with a search for lower electronic states, in our DFT code (576 atoms): 178 s on one H100.", "r²SCAN relaxation of the host alone in the perfect supercell, with a search for lower electronic states, in our DFT code (576 atoms): 57 s on one H100.", "r²SCAN relaxation of the defect in the perfect supercell, with a search for lower electronic states, in our DFT code, 15 runs (577 atoms): 59 to 128 s each on one H100.", "HSE06 single point of the defect in the perfect supercell, with a search for lower electronic states, in our DFT code, 2 runs (577 atoms): 145 to 154 s each on one H100.", "HSE06 single point of the host alone in the perfect supercell, with a search for lower electronic states, in our DFT code (576 atoms): 136 s on one H100.", "dielectric-dependent r²SCAN hybrid single point of the defect in the perfect supercell, with a search for lower electronic states, in our DFT code (577 atoms): 183 s on one H100.", "dielectric-dependent r²SCAN hybrid single point of the host alone in the perfect supercell, with a search for lower electronic states, in our DFT code (576 atoms): 161 s on one H100."]}